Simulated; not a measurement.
{"formula": "NiSe2Br", "space_group": "C2/m", "property": "band gap", "method": {"name": "HSE06, without phonons or spin–orbit coupling", "program": "dft", "known_error": "In our tests HSE06 closed several narrow gaps, of up to 0.3 eV, and an optical one of 0.75 eV. A zero can also be false where the real crystal has a lower symmetry."}, "notes": ["The calculation keeps the crystal's symmetry, so it could miss a gap that needs orbitals or charges to order, or atoms to pair."], "values": {"band_gap_eV": 0.0}, "structure": {"cell": {"a": 12.481, "b": 3.518, "c": 9.785, "beta": 123.22}, "sites": [["Ni", "4i", 0.2245, 0, 0.1338], ["Se", "4i", 0.1429, 0, 0.856], ["Se", "4i", 0.4077, 0, 0.8644], ["Br", "4i", 0.3315, 0, 0.4204]], "relaxed_in": "r²SCAN+rVV10", "starting_structure": "a calculated one from the Open Quantum Materials Database"}, "ground_state": {"method": "r²SCAN+rVV10", "program": "dft", "energy_above_hull_meV_per_atom": 97, "band_gap_eV": 0.0, "magnetic_order": "none"}, "notes_on_the_results": {"notes": ["The remaining notes are on the crystal's structure and ground state.", "The crystal's relaxation began in space group P-1 with 8 atoms in the primitive cell, and ended within 0.03 Å of the higher symmetry of space group C2/m."]}, "run_times": {"this_property": ["HSE06 single point with band energies (8 atoms, 96 k-points, bands at 10 k-points): 62 s on 16 vCPUs (Intel Xeon).", "HSE06 single point (8 atoms, 96 k-points): 63 s on 16 vCPUs (Intel Xeon).", "Together these used 33 vCPU-minutes."]}}